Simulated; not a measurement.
{"formula": "C2H6S2", "space_group": "P2_1/c", "property": "spin–orbit splittings at the band edges", "method": {"name": "r²SCAN with spin–orbit coupling", "program": "dft", "known_error": "In our tests on 11 semiconductors with no atom heavier than tellurium, r²SCAN's split-off energies were typically 5% under the measured ones (in Carrier and Wei, arXiv:cond-mat/0403409), while its gaps are usually too narrow, and its spin splittings have had only one test against measurement (Sakano et al., arXiv:1205.3005)."}, "notes": ["The bands, and so the gap, were made self-consistent with spin–orbit coupling, with no atom moved.", "The crystal has an inversion, which with time reversal keeps every level twofold, so no band's spins are split.", "Coordinates of k are in the reciprocal axes of the conventional cell.", "The remaining notes are on the crystal's structure and ground state.", "In a crystal of molecules, the gap in r²SCAN+rVV10 was typically 35 to 45% narrower than by G₀W₀ in our tests."], "values": {"r²SCAN_gap_without_the_coupling_eV": 3.95, "r²SCAN_gap_with_the_coupling_eV": 3.95, "valence_top_at": "zone-boundary point k = (0.5, 0.5, −0.5)", "conduction_bottom_at": "zone-boundary point k = (0.5, 0, 0)", "valence_spin_splitting_meV": 0, "valence_spin_splitting_coefficient_α_eV_Å": 0, "conduction_spin_splitting_meV": 0, "conduction_spin_splitting_coefficient_α_eV_Å": 0}, "structure": {"cell": {"a": 8.393, "b": 6.373, "c": 8.302, "beta": 95.22}, "sites": [["C", "4e", 0.0866, 0.0588, 0.1945], ["C", "4e", 0.3653, 0.7111, 0.4581], ["H", "4e", 0.0189, 0.5593, 0.2381], ["H", "4e", 0.0724, 0.1739, 0.0967], ["H", "4e", 0.1044, 0.5961, 0.6435], ["H", "4e", 0.2879, 0.617, 0.3738], ["H", "4e", 0.3939, 0.6214, 0.5692], ["H", "4e", 0.4753, 0.7464, 0.9059], ["S", "4e", 0.2609, 0.1409, 0.3238], ["S", "4e", 0.2646, 0.554, 0.0182]], "relaxed_in": "r²SCAN+rVV10", "starting_structure": "a calculated one from the Materials Project"}, "ground_state": {"method": "r²SCAN+rVV10", "program": "dft", "energy_above_hull_meV_per_atom": 49, "magnetic_order": "none"}, "notes_on_the_results": {"notes": ["Without the coupling, neither edge is a threefold level that lies clear of the other bands, so no split-off energy is given."]}, "run_times": {"this_property": ["r²SCAN single point (40 atoms, 24 k-points): 10 s on 4 vCPUs (Intel Xeon).", "r²SCAN single point (40 atoms, 90 k-points): 14 s on 16 vCPUs (Intel Xeon).", "r²SCAN single point with band energies, 3 runs (40 atoms, 24 k-points): from 11 s (bands at 10 k-points) to 17 s (bands at 74 k-points) on 16 vCPUs (Intel Xeon), summing to 41 s.", "r²SCAN+SOC single point with band energies (40 atoms, 24 k-points, with a search for the band edges over many further k-points): 10 s on 16 vCPUs (AMD EPYC).", "Together these used 18 vCPU-minutes."]}}